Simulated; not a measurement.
{"series": "The I2 stacking fault on (0 0 0 1) in hcp Ti(1−x)Al(x)", "what_changes": "the composition", "about": "These values are gathered from the members' own records, and the series may have further members that aren't given here. A pair of members is compared in the methods that have both. The methods disagree on it if two put it in opposite orders, each by more than any stated margin, and it's otherwise too close to tell if one is within that margin. Signs are counted likewise. A percentage is null where the mean size is within the margin. Agreement between methods doesn't show that they're right.", "quantities": [{"quantity": "the fault's energy, in mJ/m²", "methods_and_checks": ["r²SCAN relaxed a member in the DFT code, with plane waves and PAW, and any other functional is a single point on that structure, scaled to its own volume but for HSE06 and TASK. The changes from the pure host missed their check against six measured alloys, of Cu, Ag, Ni and Ge. All fell, as measured, but five fell too far, and the median error was 91% (19 mJ/m²). In Cu that can take the energy below zero, where the measured ones stay positive. The one semiconductor was GeSi, whose measured change is within its own error. Real alloys needn't be random."], "members": [{"member": "x = 0", "r2SCAN": 345.0, "PBEsol": 326.0, "RPBE": 297.0}, {"member": "x = 0.083", "note": "Its 3 quasirandom cells span 6.5 mJ/m². For 14 of the structures r²SCAN's search found a state with moments on most atoms of an element, of up to 0.7 μB, and up to 0.4 meV an atom lower. The host isn't a magnet, so that was taken as the functional's error, and the state without spin is given. Other structures kept more local moments, so their energies may be too low against these. r²SCAN gave atoms moments of up to 0.48 μB, though the host isn't a magnet. It tends to overstate metals' magnetism.", "r2SCAN": 215.0, "PBEsol": 195.0, "RPBE": 183.0}, {"member": "x = 0.167", "note": "Its 3 quasirandom cells span 30.8 mJ/m². For 12 of the structures r²SCAN's search found a state with moments on most atoms of an element, of up to 0.8 μB, and up to 1.0 meV an atom lower. The host isn't a magnet, so that was taken as the functional's error, and the state without spin is given. Other structures kept more local moments, so their energies may be too low against these. r²SCAN gave atoms moments of up to 0.79 μB, though the host isn't a magnet. It tends to overstate metals' magnetism.", "r2SCAN": 144.0, "PBEsol": 133.0, "RPBE": 134.0}], "agreement": {"margin": 3.0, "all methods": {"on_each_member's_sign": {"agree": 3, "disagree": 0}, "on_each_pair's_order": {"agree": 3, "disagree": 0}}, "PBEsol against r2SCAN": {"on_each_member's_sign": {"agree": 3, "disagree": 0}, "on_each_pair's_order": {"agree": 3, "disagree": 0}, "mean_difference": -16.7, "mean_absolute_difference_as_percent_of_the_mean_size": 7.1, "mean_absolute_difference_in_changes_between_members_as_percent_of_their_mean_size": 4.5}, "RPBE against r2SCAN": {"on_each_member's_sign": {"agree": 3, "disagree": 0}, "on_each_pair's_order": {"agree": 3, "disagree": 0}, "mean_difference": -30.0, "mean_absolute_difference_as_percent_of_the_mean_size": 12.8, "mean_absolute_difference_in_changes_between_members_as_percent_of_their_mean_size": 18.9}}}]}